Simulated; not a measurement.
{"formula": "RbI2Br", "space_group": "Cm", "property": "relaxed structure and formation energy", "method": {"name": "r²SCAN+rVV10", "program": "dft"}, "notes": ["The values with spin–orbit coupling rest on a further run, with no atom moved. All the others leave it out.", "The hull is built from a list of measured and predicted phases of these elements, in the same method. Most of those were relaxed by a learned potential and then loosely by DFT, which in a few left the potential's cell as it was.", "A label such as I1 counts that element's sites, in the structure's order.", "The formation energy is relative to bcc Rb, solid I₂ and solid Br₂.", "The gap of a halide in r²SCAN+rVV10 is typically 25 to 35% too narrow, by our tests.", "With spin–orbit coupling a gap in r²SCAN+rVV10 is usually too narrow, so it needn't be nearer the real one than the gap without."], "caution": "Some of these results are doubtful; see the notes after them.", "structure": {"cell": {"a": 10.393, "b": 5.602, "c": 5.843, "beta": 77.22}, "sites": [["Rb", "2a", 0, 0, 0], ["I", "2a", 0.2986, 0, 0.3035], ["I", "2a", 0.5005, 0, 0.5644], ["Br", "2a", 0.6903, 0, 0.8385]], "relaxed_in": "r²SCAN+rVV10", "before_relaxation": {"source": "a calculated one from the Alexandria database", "space_group": "Cm", "cell": {"a": 11.286, "b": 5.305, "c": 7.318, "beta": 94.97}, "sites": [["Rb", "2a", 0, 0, 0], ["I", "2a", 0.3601, 0, 0.2849], ["I", "2a", 0.5291, 0, 0.6008], ["Br", "2a", 0.6884, 0, 0.9236]]}}, "values": {"formation_energy_eV_per_atom": -0.953, "energy_above_hull_meV_per_atom": 55, "cohesive_energy_eV_per_atom": 2.26, "band_gap_eV": 1.74, "gap_is_direct": false, "least_direct_gap_eV": 2.15, "density_g_per_cm3": 4.2, "volume_Å3_per_atom": 41.47, "magnetic_order": "none", "formation_energy_with_spin_orbit_eV_per_atom": -0.948, "band_gap_with_spin_orbit_eV": 1.53, "least_direct_gap_with_spin_orbit_eV": 1.94, "dimensions_of_bonding": 3, "is_polar": true, "nearest_neighbours_Å": {"I–Br": 2.8, "I–I": 2.85, "Rb–Br": 3.44}, "neighbours": {"Rb": "3 Br (2 at 3.44 and 1 at 3.55 Å) and 7 I at 3.71 to 4.33 Å [1 more I at 4.54 Å]", "I1": "1 I at 2.85 Å and 3 Rb (2 at 3.71 and 1 at 3.90 Å)", "I2": "1 Br at 2.80 Å, 1 I at 2.85 Å (Br–I–I 178°) and 4 Rb (2 at 3.78 and 2 at 4.33 Å)", "Br": "1 I at 2.80 Å and 3 Rb (2 at 3.44 and 1 at 3.55 Å)"}, "lowest_mixture_of_other_formulas": [{"formula": "Rb2I3Br3", "space_group": "P2_1/m", "share_of_atoms": 0.667, "formation_energy_eV_per_atom": -1.047, "structure_is_from": "our own calculations"}, {"formula": "RbI3", "space_group": "Pnma", "share_of_atoms": 0.333, "formation_energy_eV_per_atom": -0.905, "structure_is_from": "the Materials Project"}], "energy_above_that_mixture_meV_per_atom": 46}, "notes_on_the_results": {"notes": ["DFT reaches this structure both by itself and after a learned potential has taken the relaxation's first steps. No distortion of lower symmetry was looked for, except any that an order of spins or orbitals brings, so the crystal may be unstable against one.", "The crystal's relaxation moved far from the starting structure.", "The crystal lies 55 meV per atom above another structure of this formula, one built by analogy in space group Pnma. That structure has a formation energy of −1.008 eV per atom and 39.1 Å³ per atom, and is listed with 16 atoms in its primitive cell. On its own mesh of k-points, that structure's gap is 2.1 eV in r²SCAN+rVV10.", "No moments survive from a start with parallel spins.", "The band gap is indirect, from the zone-boundary point k = (1, 0, 0.5) to a point near k = (0.45, 0, 0.22). The least direct gap lies at the zone-boundary point k = (1, 0, 0.5). Here k is in the reciprocal axes of the conventional cell."], "on_the_method": {"known_error": "On compounds with a large volume per atom in our tests, it missed measured formation enthalpies by 0.06 eV per atom and volumes by 1.7% on average. Its competing phases and elements may have used any of our builds. Put on one zero, their energies agreed within 0.13 meV per atom in nine of ten, but about one magnetic run in fifty ended in another state."}}, "run_times": {"relaxation_and_ground_state": ["The learned potential PET-MAD, first guess at the structure, which DFT may not use (4 atoms): 14 s on 4 vCPUs (Intel Xeon).", "r²SCAN+rVV10 single point, 3 runs (4 atoms): from 7 s (48 k-points) to 24 s (50 k-points, spin-polarised) on 4 vCPUs (Intel Xeon), summing to 52 s.", "r²SCAN+rVV10 relaxation, 4 runs (4 atoms): from 10 s (48 k-points, 2 steps) to 26 s (48 k-points, 11 steps) on 4 vCPUs (Intel Xeon), summing to 67 s.", "r²SCAN+rVV10 relaxation (4 atoms, 288 k-points, 2 steps): 16 s on 16 vCPUs (Intel Xeon).", "r²SCAN+rVV10 single point with band energies, 3 runs (4 atoms, 60 k-points): from 10 s (bands at 35 k-points) to 22 s (bands at 123 k-points) on 4 vCPUs (Intel Xeon), summing to 45 s.", "r²SCAN+rVV10+SOC single point with band energies (4 atoms, 48 k-points, bands at 11 k-points): 19 s on 4 vCPUs (Intel Xeon).", "r²SCAN+rVV10+SOC single point with band energies (4 atoms, 48 k-points, with a search for the band edges over many further k-points): 11 s on 16 vCPUs (Intel Xeon).", "Together these used 20 vCPU-minutes."]}}